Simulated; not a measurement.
{"title": "Hydrogen abstraction by a radical, on α-cristobalite SiO₂(101) with 4.9 single silanols per nm²: first SiMe₂(NMe₂)₂ binds at O–H and loses NMe₂ as HNMe₂; and in this step the radical H takes a hydrogen from the grafted group's Me", "sort": "hydrogen abstraction by a radical", "process": "Steps of this sort occur in a plasma's half-cycle of atomic layer deposition. These molecules and this surface are one of many combinations that were calculated for comparison, and need not be a working process.", "equation": "O–SiMe₂(NMe₂)* + H → O–SiMe(NMe₂)(CH₂)* + H₂", "notation": "A star marks what is bound to the surface. The atoms before a grafted atom count the surface's hydrogens that its ligands have taken, and it may be bonded to more. Me is methyl and NMe₂ is dimethylamido.", "surface": "α-cristobalite SiO₂(101) with 4.9 single silanols per nm², carrying the product of O–H* + SiMe₂(NMe₂)₂ → O–SiMe₂(NMe₂)* + HNMe₂. Its Si atom is bonded to one O of the face's own", "molecules": ["SiMe₂(NMe₂)₂, bis(dimethylamino)dimethylsilane", "H, hydrogen atom"], "series": [{"series": "on α-cristobalite SiO₂(101) with 4.9 single silanols per nm²: first a precursor of Si binds at O–H and loses NMe₂ as HNMe₂; and in this step the radical H takes a hydrogen from the grafted group's Me", "what_changes": "the rest of the precursor", "here": "SiMe₂(NMe₂)₂"}, {"series": "on α-cristobalite SiO₂(101) with 4.9 single silanols per nm²: first SiMe₂(NMe₂)₂ binds at O–H and loses NMe₂ as HNMe₂; and in this step the radical H takes a hydrogen from the grafted group's L", "what_changes": "which ligand L reacts", "here": "Me"}, {"series": "on α-cristobalite SiO₂(101) with 4.9 single silanols per nm²: first SiMe₂(NMe₂)₂ binds at O–H and loses NMe₂ as HNMe₂; and in this step the radical R takes a hydrogen from the grafted group's Me", "what_changes": "the radical R", "here": "H"}], "method": {"slab": "The slab was cut from the bulk crystal, with two sheets of tetrahedra. Its lowest layers are held at the bulk's places, and their cut bonds are capped with H. Its top was annealed with the learned potential PET-MAD-S 1.6, and r²SCAN+rVV10 then chose among several forms. The cell has r²SCAN+rVV10's own lattice constants. For this record DFT relaxed all but the 40 held atoms of the slab's 129 (Si₃₃C₄H₂₇NO₆₄), in a periodic cell of 12.86 by 12.86 Å at 99° (1.63 nm²) that is 25 Å high.", "dft": "Plane-wave PAW DFT in our DFT code, with a cutoff of 540 eV (around which the plane waves fade out), the Γ point alone, Gaussian smearing of 0.01 eV and a dipole correction. Each gas is one molecule in a box, at the same cutoff. Structures were converged on r²SCAN+rVV10's own forces, to 0.03 eV/Å unless a doubt says otherwise, by our optimiser, in which a learned potential only chooses the next point. Each energy is then a single point with a search for lower electronic states, magnetic ones included. The values in HSE06-D3(BJ), rev-vdW-DF2, RPBE and ωB97M-V are such single points on r²SCAN+rVV10's structures, and not those methods' own minima or saddles. RPBE has no dispersion term, so can put a state that dispersion binds, as it does a large adsorbed molecule, far too high.", "search": "The radical was set down by rule at the 2 most open sites, and the path was sought in DFT from there, with no wider search. Each saddle has a negative curvature in DFT, and was followed down on both sides. Another path, or another reaction altogether, may exist.", "clusters": "A value “on a cluster” is the slab's in ωB97M-V, plus the named method's less ωB97M-V's on CH7Si, which is cut from each structure around the reacting atoms, with H on its 3 cut bonds. A gas is its own cluster. Those runs are our DFT code's, all-electron and scalar-relativistic, with the functionals in x2c-TZVPPall with added diffuse functions, and with no counterpoise correction. CCSD(T) is on restricted Hartree–Fock orbitals, with a frozen core and frozen natural orbitals, in x2c-TZVPPall, and MP2 adds the step to x2c-QZVPPall with diffuse functions, without extrapolating. Whatever the cluster leaves out, such as most of a molecule's binding by dispersion, stays the hybrid's. As a test of the cut, the change from r²SCAN+rVV10 to ωB97M-V in the barrier differs by 0.08 eV between cluster and slab, or 27% of that value.", "zero_point_terms": "They are harmonic, from the vibrations of 6 atoms at and around the reacting bonds, with all the others held. Each is for r²SCAN+rVV10's own states, and needn't suit a method whose value is between others.", "warnings": "The optimiser's points go through the program's interface for dynamics, which can warn of a trajectory's energy whenever the search jumps to an unrelated structure. A real change of electronic state at a given structure shows against its single point, and is then listed as a doubt."}, "known_errors": ["This sort of step hasn't been checked against measurements. Where 17 of our saddles' energies from the gas were set against experiments, mostly for small molecules on silicon and metals, r²SCAN+rVV10 was off by 0.38 eV on average (70% of their mean size), and too low in 16. On the same structures the error was 0.30 eV (55%) in rev-vdW-DF2, 0.28 eV (51%) in RPBE.", "On our structures, mostly of non-metals, VASP's single points repeated 133 of r²SCAN+rVV10's barriers to 0.008 eV on average (1% of their mean size), and 159 reaction energies to 0.012 eV (1%). A finer k-mesh moved such values by under 0.01 eV on average (under 1%), and by 0.17 eV at most.", "Energies are electronic ones, extrapolated to no smearing, with no zero-point, thermal or entropy terms and no spin–orbit coupling. They hold for this slab and coverage, and the slab's size wasn't varied for this case."], "reacting_bonds": {"site_and_mechanism": "from a CH₃ bonded to one Si", "bonds_to_form": ["H130–H118"], "bonds_to_break": ["C117–H118"]}, "outcome": "One saddle was found on the path.", "values": [{"quantity": "barrier", "definition": "The energy of the saddle less that of the path's start.", "eV": {"r²SCAN+rVV10": 0.3, "CCSD(T) on a cluster": 0.51, "HSE06-D3(BJ)": 0.42, "rev-vdW-DF2": 0.22, "RPBE": 0.22, "ωB97M-V": 0.49}, "agreement": "The slab's 4 methods with dispersion span 0.27 eV, or 90% of r²SCAN+rVV10's value.", "zero_point_term_to_add_eV": {"r²SCAN+rVV10": -0.09}}, {"quantity": "saddle's energy from the gas", "definition": "The energy of the saddle less that of the reactants apart. It's negative where the saddle lies below the gas's level.", "eV": {"r²SCAN+rVV10": 0.2, "CCSD(T) on a cluster": 0.51, "HSE06-D3(BJ)": 0.36, "rev-vdW-DF2": 0.13, "RPBE": 0.3, "ωB97M-V": 0.5}, "agreement": "The slab's 4 methods with dispersion agree on the sign, and span 0.37 eV, or 185% of r²SCAN+rVV10's value. RPBE, without dispersion, has the same sign as r²SCAN+rVV10.", "zero_point_term_to_add_eV": {"r²SCAN+rVV10": -0.06}}, {"quantity": "reverse barrier", "definition": "The energy of the saddle less that of the path's end.", "eV": {"r²SCAN+rVV10": 0.42, "CCSD(T) on a cluster": 0.63, "HSE06-D3(BJ)": 0.4, "rev-vdW-DF2": 0.37, "RPBE": 0.38, "ωB97M-V": 0.57}, "agreement": "The slab's 4 methods with dispersion span 0.20 eV, or 48% of r²SCAN+rVV10's value.", "zero_point_term_to_add_eV": {"r²SCAN+rVV10": -0.01}}, {"quantity": "largest rise", "definition": "Each method's own largest rise from one state to a later one, between the reactants and the products, among the states that it calculated. In r²SCAN+rVV10 it's from the path's start to the saddle.", "eV": {"r²SCAN+rVV10": 0.3, "CCSD(T) on a cluster": 0.51, "HSE06-D3(BJ)": 0.42, "rev-vdW-DF2": 0.22, "RPBE": 0.3, "ωB97M-V": 0.5}, "agreement": "The slab's 4 methods with dispersion span 0.28 eV, or 93% of r²SCAN+rVV10's value.", "zero_point_term_to_add_eV": {"r²SCAN+rVV10": -0.09}}, {"quantity": "adsorption energy", "definition": "The energy of the path's start less that of the reactants apart. It's negative where the gas binds, before it reacts. That state is only where the aimed path led, and no other place was searched.", "eV": {"r²SCAN+rVV10": -0.1, "CCSD(T) on a cluster": 0.0, "HSE06-D3(BJ)": -0.05, "rev-vdW-DF2": -0.09, "RPBE": 0.08, "ωB97M-V": 0.02}, "agreement": "The slab's 4 methods with dispersion lie on both sides of zero, and span 0.12 eV. RPBE, without dispersion, has the opposite sign to r²SCAN+rVV10.", "zero_point_term_to_add_eV": {"r²SCAN+rVV10": 0.03}}, {"quantity": "reaction energy", "definition": "The energy of the products apart less that of the reactants apart. It's negative where the step releases energy. The surface after was relaxed from this path's end, and may not be in its lowest form.", "eV": {"r²SCAN+rVV10": -0.15, "CCSD(T) on a cluster": -0.04, "HSE06-D3(BJ)": 0.05, "rev-vdW-DF2": -0.16, "RPBE": -0.13, "ωB97M-V": 0.02}, "agreement": "The slab's 4 methods with dispersion disagree on the sign, and span 0.21 eV, or 140% of r²SCAN+rVV10's value. RPBE, without dispersion, has the same sign as r²SCAN+rVV10.", "zero_point_term_to_add_eV": {"r²SCAN+rVV10": -0.09}}, {"quantity": "reaction energy before anything leaves", "definition": "The energy of the path's end less that of the reactants apart.", "eV": {"r²SCAN+rVV10": -0.22, "CCSD(T) on a cluster": -0.12, "HSE06-D3(BJ)": -0.04, "rev-vdW-DF2": -0.23, "RPBE": -0.08, "ωB97M-V": -0.07}, "agreement": "The slab's 4 methods with dispersion agree on the sign, and span 0.19 eV, or 86% of r²SCAN+rVV10's value. RPBE, without dispersion, has the same sign as r²SCAN+rVV10.", "zero_point_term_to_add_eV": {"r²SCAN+rVV10": -0.05}}, {"quantity": "desorption energy of what leaves", "definition": "The energy of the products apart less that of the path's end. It includes the surface's relaxation afterwards, and no barrier to it was searched for.", "eV": {"r²SCAN+rVV10": 0.07, "CCSD(T) on a cluster": 0.08, "HSE06-D3(BJ)": 0.09, "rev-vdW-DF2": 0.08, "RPBE": -0.05, "ωB97M-V": 0.08}, "agreement": "The slab's 4 methods with dispersion agree on the sign, and span 0.02 eV. RPBE, without dispersion, has the opposite sign to r²SCAN+rVV10.", "zero_point_term_to_add_eV": {"r²SCAN+rVV10": -0.04}}], "rate_constants": {"about": "log₁₀ of rates in s⁻¹ over one saddle at one site, by harmonic transition-state theory. Each takes its method's energies, and r²SCAN+rVV10's quantum vibrations of the atoms that the zero-point terms cover, with those under 50 cm⁻¹ raised to that. The spread is that of the methods with dispersion. It isn't the whole error, since tunnelling, other paths, anharmonic motion and the other atoms' entropy are left out. None is given where a barrier is too low for the theory, or from a molecule that the method binds by under 3kT. They haven't been checked against measurements, and aren't rates of growth or etching.", "tables": [{"of": "From the gas over the saddle. It's for a free site and an ideal gas at 1 Torr, and holds while adsorbed molecules mostly desorb again. None is given where they would mostly fill the site.", "rates": [{"celsius": 100, "log10_per_second": {"r²SCAN+rVV10": 3.7, "CCSD(T) on a cluster": -0.4, "HSE06-D3(BJ)": 1.5, "rev-vdW-DF2": 4.6, "RPBE": 2.3, "ωB97M-V": -0.4}, "spread_in_decades": 5.0}, {"celsius": 200, "log10_per_second": {"r²SCAN+rVV10": 4.0, "CCSD(T) on a cluster": 0.8, "HSE06-D3(BJ)": 2.3, "rev-vdW-DF2": 4.8, "RPBE": 3.0, "ωB97M-V": 0.8}, "spread_in_decades": 4.0}, {"celsius": 300, "log10_per_second": {"r²SCAN+rVV10": 4.3, "CCSD(T) on a cluster": 1.6, "HSE06-D3(BJ)": 2.9, "rev-vdW-DF2": 4.9, "RPBE": 3.4, "ωB97M-V": 1.6}, "spread_in_decades": 3.3}, {"celsius": 400, "log10_per_second": {"r²SCAN+rVV10": 4.5, "CCSD(T) on a cluster": 2.2, "HSE06-D3(BJ)": 3.3, "rev-vdW-DF2": 5.0, "RPBE": 3.7, "ωB97M-V": 2.2}, "spread_in_decades": 2.8}]}]}, "notes": ["A separate search over sites and conformers found no product of this equation alone that lies more than 0.05 eV below this path's."], "states": {"about": "All of these are r²SCAN+rVV10's, unless a key names another method. An atom's number is its place in the cell, and a bonded neighbour is any atom within about 1.3 times the sum of the covalent radii, which at a saddle can be a mere contact. Energies count from the surface before the step, with any arriving gas far away. An imaginary wavenumber is from DFT's curvature along a direction that the optimiser's model gave, so its size is a lower limit. Stiff vibrations are the harmonic ones above 1300 cm⁻¹, of the atoms around the reacting bonds alone. Atoms' moments are Hirshfeld's. A slab's gap and edges are those of the whole thin slab at its k-points, surface states and underside included, so they aren't the material's own. Where a molecule has no bound empty level, its LUMO is a state of its box. The dipole is the whole cell's, and is positive where its positive end is on top.", "in_order": [{"state": "the surface before the step", "is": "a minimum", "lengths_Å": {"C117–H118": 1.09}, "stiff_vibrations_per_cm": [1451, 1453, 3029, 3104, 3107], "bonded_neighbours_Å": {"C117": "H119 1.09, H118 1.09, H120 1.09, Si112 1.85", "H118": "C117 1.09"}, "bader_charges_e": {"C117": -0.76, "H118": 0.02}, "gap_eV": {"r²SCAN+rVV10": 5.12, "HSE06-D3(BJ)": 5.95}, "band_edges_from_the_vacuum_eV": {"r²SCAN+rVV10": {"highest_filled": -6.12, "lowest_empty": -1.0}, "HSE06-D3(BJ)": {"highest_filled": -6.81, "lowest_empty": -0.86}}, "dipole_e_Å": 0.48}, {"state": "the arriving gas", "is": "an atom of H", "bonded_neighbours_Å": {"H130": "none"}, "bader_charges_e": {"H130": 0.0}, "moments_muB": {"molecule": 1.0, "H130": 1.0}}, {"state": "the path's start", "is": "a minimum", "energy_eV": -0.1, "lengths_Å": {"H130–H118": 2.71, "C117–H118": 1.09}, "stiff_vibrations_per_cm": [1447, 1449, 3026, 3101, 3106], "bonded_neighbours_Å": {"C117": "H119 1.09, H120 1.09, H118 1.09, Si112 1.85", "H118": "C117 1.09", "H130": "none"}, "bader_charges_e": {"C117": -0.76, "H118": 0.02, "H130": 0.01}, "moments_muB": {"cell": 1.0, "H130": 0.87}, "gap_eV": {"r²SCAN+rVV10": 3.9, "HSE06-D3(BJ)": 5.68}, "dipole_e_Å": 0.47}, {"state": "the saddle", "is": "a saddle", "energy_eV": 0.2, "lengths_Å": {"H130–H118": 0.93, "C117–H118": 1.36}, "angles_deg": {"C117–H118–H130": 176}, "imaginary_wavenumber_per_cm": 1171, "stiff_vibrations_per_cm": [1387, 1613, 3087, 3163], "bonded_neighbours_Å": {"C117": "H120 1.09, H119 1.09, H118 1.36, Si112 1.84", "H118": "H130 0.93, C117 1.36", "H130": "H118 0.93"}, "bader_charges_e": {"C117": -0.83, "H118": 0.09, "H130": -0.07}, "moments_muB": {"cell": 1.0, "C117": 0.39, "H130": 0.39}, "gap_eV": {"r²SCAN+rVV10": 2.45, "HSE06-D3(BJ)": 3.19}, "dipole_e_Å": 0.46}, {"state": "the path's end", "is": "a minimum", "energy_eV": -0.22, "lengths_Å": {"H130–H118": 0.74, "C117–H118": 3.11}, "stiff_vibrations_per_cm": [1392, 3120, 3208, 4399], "bonded_neighbours_Å": {"C117": "H120 1.09, H119 1.09, Si112 1.83", "H118": "H130 0.74", "H130": "H118 0.74"}, "bader_charges_e": {"C117": -0.83, "H118": 0.0, "H130": 0.0}, "moments_muB": {"cell": 1.0, "C117": 0.73}, "gap_eV": {"r²SCAN+rVV10": 2.9, "HSE06-D3(BJ)": 3.7}, "dipole_e_Å": 0.46}, {"state": "the surface after the step", "is": "a minimum", "stiff_vibrations_per_cm": [1392, 3117, 3206], "bonded_neighbours_Å": {"C117": "H119 1.09, H120 1.09, Si112 1.83"}, "bader_charges_e": {"C117": -0.83}, "moments_muB": {"cell": 1.0, "C117": 0.73}, "gap_eV": {"r²SCAN+rVV10": 2.95, "HSE06-D3(BJ)": 3.74}, "band_edges_from_the_vacuum_eV": {"r²SCAN+rVV10": {"highest_filled": -5.87, "lowest_empty": -2.92}, "HSE06-D3(BJ)": {"highest_filled": -6.44, "lowest_empty": -2.7}}, "dipole_e_Å": 0.47}, {"state": "the leaving gas", "is": "a molecule of H₂", "lengths_Å": {"H130–H118": 0.74}, "stiff_vibrations_per_cm": [4434], "bonded_neighbours_Å": {"H118": "H130 0.74", "H130": "H118 0.74"}, "bader_charges_e": {"H118": 0.0, "H130": 0.0}, "homo_lumo_gap_eV": {"r²SCAN+rVV10": 10.91, "HSE06-D3(BJ)": 11.49}}]}, "structures": {"about": "Positions in Å of the reacting groups and the atoms that hold them, with the vacuum along +z. The slab is periodic in its plane, so two bonded atoms may be printed a cell apart. The minima and saddles are r²SCAN+rVV10's.", "the path's start": "Si112 4.34 11.87 15.71; C117 5.56 11.11 16.87; H118 6.51 11.64 16.82; H119 5.75 10.07 16.61; H120 5.22 11.14 17.91; H130 8.09 11.77 14.61", "the saddle": "Si112 4.33 11.89 15.70; C117 5.59 11.18 16.84; H118 6.72 11.87 16.53; H119 5.92 10.16 16.65; H120 5.50 11.38 17.91; H130 7.52 12.30 16.35", "the path's end": "Si112 4.33 11.90 15.71; C117 5.54 11.18 16.88; H118 7.93 11.79 14.99; H119 6.16 10.33 16.63; H120 5.67 11.55 17.90; H130 8.65 11.90 14.87"}, "run_times": ["search for the lowest product with the learned potential PET-MAD and D3(BJ), 2 runs (130 to 139 atoms): 690 to 748 s each on 16 vCPUs (AMD EPYC, Intel Xeon).", "first guesses at the step's saddles with the learned potential PET-MAD and D3(BJ) (139 atoms): 473 s on 16 vCPUs (AMD EPYC).", "relaxations with a learned potential, and not DFT (129 atoms): 60 s on one shared H100.", "checks of the proposed structures with the learned potential PET-MAD and D3(BJ) (139 atoms): 62 s on 8 vCPUs (AMD EPYC).", "r²SCAN+rVV10 relaxation in our DFT code, with the learned potential PET-MAD choosing the steps, 11 runs (112 to 129 atoms): 32 to 270 s each on 16 vCPUs (AMD EPYC).", "r²SCAN+rVV10 single point in our DFT code, with a search for lower electronic states, 14 runs (112 to 130 atoms): 43 to 170 s each on 16 vCPUs (AMD EPYC).", "r²SCAN+rVV10 relaxation of a molecule in our DFT code, with the learned potential PET-MAD choosing the steps, 3 runs (1 to 27 atoms): 20 to 38 s each on 8 vCPUs (AMD EPYC, Intel Xeon).", "r²SCAN+rVV10 single point of a molecule in our DFT code, with a search for lower electronic states, 3 runs (1 to 27 atoms): 24 to 40 s each on 8 vCPUs (AMD EPYC, Intel Xeon).", "r²SCAN+rVV10 search for saddles and their ends in our DFT code, with the learned potential PET-MAD choosing the steps (130 atoms): 1,260 s on 16 vCPUs (AMD EPYC).", "rev-vdW-DF2 single point of a molecule in our DFT code, with a search for lower electronic states, 2 runs (1 to 2 atoms): 14 to 17 s each on 8 vCPUs (AMD EPYC, Intel Xeon).", "RPBE single point of a molecule in our DFT code, with a search for lower electronic states, 2 runs (1 to 2 atoms): 10 to 14 s each on 8 vCPUs (AMD EPYC, Intel Xeon).", "HSE06-D3(BJ) single point of a molecule in our DFT code, with a search for lower electronic states, 2 runs (1 to 2 atoms): 9 to 14 s each on 8 vCPUs (AMD EPYC, Intel Xeon).", "ωB97M-V single point of a molecule in our DFT code, with a search for lower electronic states, 2 runs (1 to 2 atoms): 31 to 45 s each on 8 vCPUs (AMD EPYC, Intel Xeon).", "rev-vdW-DF2 single point in our DFT code, with a search for lower electronic states (129 atoms): 44 s on 16 vCPUs (AMD EPYC).", "RPBE single point in our DFT code, with a search for lower electronic states (129 atoms): 42 s on 16 vCPUs (AMD EPYC).", "HSE06-D3(BJ) single point in our DFT code, with a search for lower electronic states (129 atoms): 18 s on one H200.", "ωB97M-V single point in our DFT code, with a search for lower electronic states (129 atoms): 28 s on one H200.", "rev-vdW-DF2 single points on 4 structures in our DFT code, with a search for lower electronic states (130 atoms): 398 s on 16 vCPUs (AMD EPYC).", "RPBE single points on 4 structures in our DFT code, with a search for lower electronic states (130 atoms): 187 s on 16 vCPUs (AMD EPYC).", "HSE06-D3(BJ) single points on 4 structures in our DFT code, with a search for lower electronic states (130 atoms): 78 s on one H200.", "ωB97M-V single points on 4 structures in our DFT code, with a search for lower electronic states (130 atoms): 113 s on one H200.", "r²SCAN+rVV10 force constants by finite differences in our DFT code, 5 runs (128 to 130 atoms): 336 to 752 s each on 16 vCPUs (AMD EPYC).", "r²SCAN+rVV10 force constants by finite differences in our DFT code, 2 runs (1 to 2 atoms): 34 to 53 s each on 8 vCPUs (AMD EPYC, Intel Xeon).", "single points of a molecule or a capped cluster in HSE06-D3(BJ), ωB97M-V, r²SCAN+rVV10, in a triple-zeta basis, in our DFT code, 7 runs (1 to 9 atoms): 3 to 13 s each on 8 vCPUs (AMD EPYC, Intel Xeon).", "CCSD(T) of a molecule or a capped cluster in a triple-zeta basis, with MP2 in a quadruple-zeta one, in our DFT code, 7 runs (1 to 9 atoms): 2 to 34 s each on 8 vCPUs (AMD EPYC, Intel Xeon)."]}